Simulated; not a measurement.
{"formula": "Ti4Co5Al", "space_group": "P4/mmm", "property": "magnetic ground state among collinear orders", "method": {"name": "r²SCAN", "program": "dft", "known_error": "On metals of V to Ni other than oxides and halides in our tests, it told rightly whether a magnet has a net moment or is an antiferromagnet in 82 of 96, made strong magnets' net moments 14% too large on average, and gave moments to 13 of 22 that have no magnetic order. Its competing phases and elements may have used any of our builds. Put on one zero, their energies agreed within 0.13 meV per atom in nine of ten, but about one magnetic run in fifty ended in another state."}, "notes": ["The moments are spins alone, and a site's is that within a sphere whose radius is about 0.4 of its atom's shortest bond.", "A label such as Ti1 counts that element's sites, in the structure's order.", "The polarisation is averaged over about 0.1 eV.", "Moments that are too large can reverse the polarisation's sign, as they do in iron.", "r²SCAN puts the magnetic metals Cr, Fe and Co too low in energy beside many of their compounds, so one that has been made can seem unstable, most of all where that element is among its competing phases.", "In our tests r²SCAN made most magnetic metals' net moments too large, a few by over half. A weak moment can be several times too large, and even a large one may not be real."], "caution": "Some of these results are doubtful; see the notes after them.", "structure": {"cell": {"a": 2.963, "c": 14.775}, "sites": [["Ti", "2g", 0, 0, 0.1022], ["Ti", "2g", 0, 0, 0.3066], ["Co", "1c", 0.5, 0.5, 0], ["Co", "2h", 0.5, 0.5, 0.2033], ["Co", "2h", 0.5, 0.5, 0.4019], ["Al", "1b", 0, 0, 0.5]], "relaxed_in": "r²SCAN", "starting_structure": "a calculated one from the Alexandria database"}, "values": {"magnetic_order": "ferromagnetic", "kind_of_order_is_decided_in_this_method": true, "net_moment_μB_per_formula_unit": 3.88, "magnetisation_T": 0.35, "site_moments_μB": {"Ti1": -0.29, "Ti2": -0.27, "Co1": 1.4, "Co2": 1.38, "Co3": 1.02, "Al": -0.05}, "spin_polarisation_at_fermi_level_percent": 73, "list_of_orders": [{"order": "parallel spins", "energy_meV_per_magnetic_atom": 0}, {"order": "spins opposed in all of the Co3–Co3 pairs at 2.90 Å, none of the Co2–Co3 pairs at 2.93 Å, none of the Co1–Co1 pairs at 2.96 Å and none of the Co1–Co2 pairs at 3.00 Å", "energy_meV_per_magnetic_atom": 17.7}, {"order": "spins opposed in none of the Co3–Co3 pairs at 2.90 Å, all of the Co2–Co3 pairs at 2.93 Å, none of the Co1–Co1 pairs at 2.96 Å and none of the Co1–Co2 pairs at 3.00 Å", "energy_meV_per_magnetic_atom": 24}]}, "ground_state": {"method": "r²SCAN", "program": "dft", "energy_above_hull_meV_per_atom": 43}, "notes_on_the_results": {"notes": ["By their coarse meshes of k-points, the list's energies can be several meV off.", "The opposed moments on Ti are too small to count in the order's name, and over 0.5 μB they would make it ferrimagnetic.", "This is the lowest state found from 26 collinear starts. The list's distances and energies, per Co, are from rougher runs with fewer k-points, on the structure relaxed from parallel spins. With the two compared states relaxed and with the full k-points, the best other state of short period (spins opposed in none of the Co3–Co3 pairs at 2.90 Å, all of Co2–Co3 at 2.93 Å, none of Co1–Co1 at 2.96 Å and none of Co1–Co2 at 3.00 Å) lies 24 meV per Co higher. An order that turns over less often, as with two layers up and two down, or unevenly, as with one spin in four, lies closer to parallel spins, at +14.0 meV per Co with the full k-points, but isn't counted as the best other state. The list leaves out further states, from +26 up."]}}